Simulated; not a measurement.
{"formula": "AuGe5Te4", "space_group": "Cm", "property": "Bader charges", "method": {"name": "r²SCAN+rVV10, with Bader's analysis of the density", "program": "our DFT code", "known_error": "In our tests on over 100 crystals, our DFT code's and VASP's mean charges of an element differed by 0.01 e in the median, and by about 0.3 e at most, in perchlorates, where our DFT code's match a calculation with all the electrons."}, "notes": ["A Bader charge is not an oxidation state: in a salt it's usually smaller, and in an alloy it also counts how the atoms share the space.", "Our own script averages the atoms' charges, and gives any maximum of the density on a bond between two like atoms of a non-metal or metalloid to those atoms.", "Electrons between the atoms, as in an electride, count as an atom's unless the density has a maximum there.", "The values leave out spin–orbit coupling."], "values": {"mean_charges_e": {"Au": -0.53, "Ge": 0.39, "Te": -0.36}, "mean_basin_volumes_Å3": {"Au": 26.4, "Ge": 19.7, "Te": 31.1}}, "structure": {"cell": {"a": 29.245, "b": 4.076, "c": 4.208, "beta": 95.8}, "sites": [["Au", "2a", 0, 0, 0], ["Ge", "2a", 0.0885, 0, 0.1089], ["Ge", "2a", 0.2992, 0, 0.3194], ["Ge", "2a", 0.4997, 0, 0.5576], ["Ge", "2a", 0.702, 0, 0.7349], ["Ge", "2a", 0.9093, 0, 0.8869], ["Te", "2a", 0.2014, 0, 0.2807], ["Te", "2a", 0.4028, 0, 0.4411], ["Te", "2a", 0.6045, 0, 0.6854], ["Te", "2a", 0.8054, 0, 0.8711]], "relaxed_in": "r²SCAN+rVV10", "starting_structure": "a calculated one from the Alexandria database"}, "ground_state": {"method": "r²SCAN+rVV10", "program": "our DFT code", "energy_above_hull_meV_per_atom": 116, "magnetic_order": "none"}, "notes_on_the_results": {"notes": ["The remaining notes are on the crystal's structure and ground state.", "The crystal's relaxation began in space group P1 with 10 atoms in the primitive cell, and ended within 0.03 Å of the higher symmetry of space group Cm."]}, "run_times": {"this_property": ["Our DFT code, r²SCAN+rVV10 single point with Bader charges (10 atoms, 360 k-points): 47 s on 16 vCPUs (Intel Xeon)."]}}